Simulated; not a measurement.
{"film": "amorphous InGaZnO₄ of low density (4.75 g/cm³)", "defect": "one H in an oxygen vacancy", "method": "Plane-wave PAW DFT in VASP 6.6.1, with the potentials In_d, Ga_d_GW, Zn, O and H, at 450 eV, in a periodic amorphous cell of about 72 metal atoms, made self-consistent at the one k-point (¼, ¼, ¼). Each run begins with a rough one in PBEsol, which in a charged cell gives a BRMIX warning, as it starts from neutral atoms. Every run is a single point at a structure that r²SCAN relaxed in our DFT code, in a cell that a learned potential had quenched. A defect's structure is a minimum from a search about one site. It needn't be the lowest there, nor its charge the stable one. The cell has one defect for about 100 O, and a uniform background cancels any charge. Its O are matched to the perfect film's by the least movement, which also names any vacant site, and a distance from the defect is from the nearest of that site and its H. r²SCAN and LAK are meta-GGAs, and HSE06 is a screened hybrid. A quadrupole coupling, as NMR sees it, is C_Q = eQV_zz/h, where V_zz is the largest principal value in size of the electric field gradient at the nucleus, with the atoms at rest and no spin. η is that tensor's asymmetry, from 0 to 1, and near 1 the sign of C_Q means little. Q is 2.85783 for ²H, −25.58 for ¹⁷O, 772 for ¹¹⁵In, 107 for ⁷¹Ga and 122 for ⁶⁷Zn, in mb (Pyykkö, Mol. Phys. 116, 1328, 2018), the last good to 8%. The cores are frozen, so their polarisation is left out. The atoms described are any H, any hydroxyl's O, the nearest metal to any H on metal and, where electrons are trapped, the nearby metal or pair of metals whose spheres gain most s electrons in r²SCAN. Beside an H, those must also match the metals that hold the electrons in our DFT code. If that leaves no O or no metal, the most changed one is added, which is that within 4 Å whose 1s level the defect moves most, up or down. In, Ga and Zn count as bonded to O within 2.65, 2.35 and 2.5 Å, and to H within 2.45, 2.2 and 2.25, and H to O within 1.3.", "film's_making": "The film is modelled by 8 cubic, periodic and stoichiometric cells of 168 atoms, with no surface and no hydrogen of their own. A learned potential cooled each from a melt, at 10 K/ps from 1,900 to 700 K, in a swollen box that it then released, which left it less dense, with wider voids. r²SCAN relaxed the cells to zero pressure, though a cube keeps a shear stress of about 1 GPa, and aged them: it put a vacancy (neutral, and +2) or a proton at each O, or a hydride beside each metal atom, relaxed, undid that and relaxed again, and kept any form that was over 0.04 eV lower with no O–O or metal–metal bond. A wider search can still find lower ones. A sputtered or ALD film isn't made so, and its structure may differ.", "known_errors": "Against PySCF's r²SCAN with all electrons in 11 small molecules, the gradients at In, Ga and Zn were on average 10 to 12% too small with the usual potentials, and 2 to 4% with semicore ones, which free the next s and p shells. With either they were about 4% too small at O, and 3% too large at H. In four cells of amorphous InGaZnO₄, semicore potentials raised In's by 10%, Ga's by 9% and Zn's by 4%. No value here is corrected for that. In five defects' cells with the usual potentials, a cutoff of 600 eV or four k-points moved an element's in r²SCAN by under 1% on average. No larger cell was tried, and no second code has repeated a film.", "lab_check": "Against seven measured couplings of Zn, Ga and O in crystalline oxides and hydroxides, r²SCAN's median miss was 20%, which misses our bar of 15%, LAK's 20% and HSE06's 18%. r²SCAN's were 20 to 26% too small at three Ga, 43% at the one Zn, and up to 17% too large at three O. With semicore potentials, which we tried afterwards, its median miss was 18%. We found none at In or H, or in a film.", "series": "Quadrupole couplings: single H atoms in oxygen vacancies in amorphous InGaZnO₄ of low density (4.75 g/cm³)", "cell": {"name": "cell 6, site 102", "atoms_with_no_defect": "In24 Ga24 Zn24 O96", "side_Å": 13.84, "film's_density_g/cm³": 4.75}, "charge": "+1", "hydrogen_is": "H on metal", "metals_about_the_vacant_site_in_the_perfect_film": "In2GaZn", "atoms_within_4_Å_of_the_defect_or_described_below,_by_their_numbers_in_this_cell,_xyz_in_Å": "the vacant site: -0.46 -0.55 0.00; H 167: 0.00 0.00 0.00; Ga 34: 1.33 0.41 -0.79; Zn 54: -1.17 0.72 1.49; O 75: -1.90 1.60 -0.17; In 15: -2.36 -1.94 -1.13; In 1: -0.42 -2.30 1.99; O 72: 0.12 -0.28 2.68; O 120: 2.79 0.30 0.36; O 130: 1.85 -0.95 -1.93; O 141: -1.97 -2.87 0.70; O 110: 1.50 -2.23 1.30; O 139: 1.41 2.02 -1.64; O 77: -0.88 -2.27 -2.57; In 11: 2.18 -0.37 2.29; Ga 40: -2.14 1.44 -1.97; O 154: -2.81 -0.28 -2.29; O 107: -2.72 0.18 2.61; Zn 65: 2.57 -2.41 -0.28; O 122: -1.24 2.58 2.31; O 78: -4.15 -1.31 0.11; O 73: -0.93 1.32 -3.41; In 4: -1.40 3.59 0.40; O 153: 2.30 1.79 2.60; Zn 63: 0.71 2.91 2.57; In 8: 1.05 -2.69 -3.00", "about_this_form": ["A wider search in r²SCAN has since found a lower form at this site and charge."], "nuclei": [{"nucleus": "²H of atom 167", "is": "an H on metal", "neighbours_(and_how_many_O_each_metal_has)": "Ga at 1.60 Å (3 O), Zn at 2.03 Å (4 O); nearest O at 2.49 and 2.70 Å", "C_Q_MHz": {"r²SCAN": 0.073, "LAK": 0.077, "HSE06": 0.075}, "η": {"r²SCAN": 0.12, "LAK": 0.12, "HSE06": 0.14}}, {"nucleus": "¹⁷O of atom 141", "is": "the most changed O within 4 Å", "neighbours_(and_how_many_O_each_metal_has)": "Zn at 1.93 Å (3 O), In at 2.09 Å (4 O), In at 2.09 Å (5 O)", "from_the_defect_Å": 2.86, "in_the_perfect_film": "Zn at 1.90 Å (3 O), In at 2.10 Å (5 O), In at 2.10 Å (6 O)", "moved_from_there_Å": 0.2, "in_the_perfect_film_in_r²SCAN": {"C_Q_MHz": 4.98, "η": 0.71}, "C_Q_MHz": {"r²SCAN": 5.92, "LAK": 5.55, "HSE06": 6.1}, "η": {"r²SCAN": 0.38, "LAK": 0.35, "HSE06": 0.4}}, {"nucleus": "⁷¹Ga of atom 34", "is": "the nearest metal to an H on metal", "neighbours": "O at 1.83, 1.85 and 1.86 Å; H at 1.60 Å; nearest metal Zn at 3.12 Å", "from_the_defect_Å": 1.6, "in_the_perfect_film": "O at 1.85, 1.85, 1.88 and 1.88 Å; nearest metal Zn at 3.20 Å", "moved_from_there_Å": 0.32, "in_the_perfect_film_in_r²SCAN": {"C_Q_MHz": 9.9, "η": 0.74}, "C_Q_MHz": {"r²SCAN": 11.3, "LAK": 11.2, "HSE06": 11.6}, "η": {"r²SCAN": 0.67, "LAK": 0.67, "HSE06": 0.66}}], "other_atoms_within_4_Å": {"columns": "the atom (and its neighbours), its distance from the defect in Å, C_Q in MHz in the perfect film in r²SCAN, the same here in r²SCAN, LAK and HSE06, and η here in r²SCAN", "rows": ["Zn 54 (4 O and 1 H, was 5 O) 2.03 17.4 -14.9 -15.4 -15.4 0.76", "O 75 (InGaZn) 2.49 -4.30 4.66 -4.33 4.88 0.98", "In 15 (5 O, was 6 O) 2.61 -230 219 216 233 0.97", "In 1 (4 O, was 5 O) 2.65 336 404 397 430 0.53", "O 72 (In2Zn2) 2.70 -2.55 -3.33 -3.21 -3.30 0.37", "O 120 (InGa2) 2.83 4.15 3.52 3.39 3.62 0.32", "O 130 (In2GaZn) 2.84 3.02 3.03 2.78 3.24 0.43", "O 110 (In2Zn) 2.90 5.15 5.37 4.97 -5.49 0.98", "O 139 (InGaZn) 2.96 5.13 4.56 4.30 4.75 0.83", "O 77 (In3) 3.12 4.96 5.25 4.80 5.51 0.62", "In 11 (5 O) 3.18 -143 -103 -103 -109 0.99", "Ga 40 (4 O) 3.24 -21.1 -17.8 -18.0 -18.7 0.31", "O 154 (In2Ga, was In3Ga) 3.29 1.33 2.35 2.16 2.44 0.69", "O 107 (InZn3) 3.53 -1.73 -1.55 -1.46 -1.69 0.27", "Zn 65 (4 O) 3.54 41.9 34.8 35.5 35.3 0.11", "O 122 (In2Zn2) 3.68 2.11 2.39 2.23 2.49 0.56", "O 78 (In2Zn2) 3.77 2.29 2.83 2.59 2.98 0.39", "O 73 (InGaZn2) 3.78 -2.87 -2.81 -2.68 -2.86 0.26", "In 4 (5 O) 3.88 203 -185 -181 -197 0.99", "O 153 (InGaZn) 3.91 4.67 4.80 4.47 4.95 0.47", "Zn 63 (4 O) 3.95 31.3 32.0 32.5 32.1 0.18", "In 8 (5 O) 3.98 -224 218 215 231 0.86"]}, "run_times": ["r²SCAN ground state, with core levels and field gradients, in VASP, 2 runs (168 atoms): 699 to 1,453 s each on 16 vCPUs (Intel Xeon).", "LAK ground state, with core levels and field gradients, in VASP (168 atoms): 1,311 s on 16 vCPUs (AMD EPYC).", "HSE06 ground state, with core levels and field gradients, in VASP (168 atoms): 3,719 s on 16 vCPUs (AMD EPYC)."]}